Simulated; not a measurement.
{"formula": "LiAcVN3", "space_group": "Cmcm", "property": "spin–orbit splittings at the band edges", "method": {"name": "r²SCAN with spin–orbit coupling", "program": "dft", "known_error": "In our tests on 11 semiconductors with no atom heavier than tellurium, r²SCAN's split-off energies were typically 5% under the measured ones (in Carrier and Wei, arXiv:cond-mat/0403409), while its gaps are usually too narrow, and its spin splittings have had only one test against measurement (Sakano et al., arXiv:1205.3005)."}, "notes": ["The bands, and so the gap, were made self-consistent with spin–orbit coupling, with no atom moved.", "The crystal has an inversion, which with time reversal keeps every level twofold, so no band's spins are split.", "Coordinates of k are in the reciprocal axes of the conventional cell."], "structure": {"cell": {"a": 5.557, "b": 9.903, "c": 5.367}, "sites": [["Li", "4c", 0, 0.0678, 0.25], ["Ac", "4c", 0, 0.778, 0.25], ["V", "4c", 0, 0.4495, 0.25], ["N", "4c", 0, 0.2699, 0.25], ["N", "8e", 0.2669, 0, 0]], "relaxed_in": "r²SCAN", "starting_structure": "a calculated one from the Alexandria database"}, "values": {"r²SCAN_gap_without_the_coupling_eV": 0.74, "r²SCAN_gap_with_the_coupling_eV": 0.73, "valence_top_at": "zone-boundary point k = (0, 1, 0)", "conduction_bottom_at": "Γ", "valence_spin_splitting_meV": 0, "valence_spin_splitting_coefficient_α_eV_Å": 0, "conduction_spin_splitting_meV": 0, "conduction_spin_splitting_coefficient_α_eV_Å": 0}, "ground_state": {"method": "r²SCAN", "program": "dft", "energy_above_hull_meV_per_atom": 28, "magnetic_order": "none"}, "notes_on_the_results": {"notes": ["Without the coupling, neither edge is a threefold level that lies clear of the other bands, so no split-off energy is given.", "The remaining notes are on the crystal's structure and ground state.", "At its size, the gap in r²SCAN is typically 20 to 40% too narrow, by our tests, and can be under half the real one."]}, "run_times": {"this_property": ["r²SCAN+SOC single point with band energies (12 atoms, 5×5×5 k-mesh, with a search for the band edges over many further k-points): 1.7 min on 16 vCPUs (Intel Xeon)."]}}